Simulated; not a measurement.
{"formula": "Sc6Ir7Ga16", "space_group": "Fm-3m", "property": "Mössbauer parameters", "of": {"nucleus": "193Ir"}, "method": {"name": "r²SCAN", "program": "dft", "known_error": "These runs use's own PAW data, which differ from the ground state's."}, "notes": ["Spin–orbit coupling is left out, which can move the gradients at and beside Ir. In our tests it moved some heavy elements' by next to nothing, and Bi's in Bi₂Se₃ by over half.", "Where the asymmetry is near 1, the signs and Vzz's axis say little."], "values": {"sites": {"Ir1": {"isomer_shift_mm_per_s": -0.33, "quadrupole_splitting_mm_per_s": 0}, "Ir2": {"isomer_shift_mm_per_s": 0.0, "quadrupole_splitting_mm_per_s": -0.7, "Vzz_1e21_V_per_m2": -4.05, "asymmetry": 0.89, "Vzz_axis": "along ⟨110⟩"}}, "mean_isomer_shift_mm_per_s": -0.05}, "structure": {"cell": {"a": 12.351}, "sites": [["Sc", "24e", 0.2792, 0, 0], ["Ir", "4a", 0, 0, 0], ["Ir", "24d", 0, 0.25, 0.25], ["Ga", "32f", 0.1244, 0.1244, 0.1244], ["Ga", "32f", 0.3464, 0.3464, 0.3464]], "relaxed_in": "r²SCAN", "starting_structure": "a calculated one from the Materials Project"}, "ground_state": {"method": "r²SCAN", "program": "dft", "energy_above_hull_meV_per_atom": 58, "magnetic_order": "none"}, "notes_on_the_results": {"notes": ["The parameters are for atoms at rest. Velocities are for the γ ray of 73 keV. The splitting has the sign of eQVzz, for the ground level's tabulated quadrupole moment Q of +751 mb (Stone, IAEA, INDC(NDS)-0833, 2021). A site's number counts its element's sites in the structure's order.", "By Löwdin's projections in the DFT code, Ir1's d orbitals hold 8.16 electrons; Ir2's d orbitals hold 8.09 electrons, and dxy + dx²−y² − (dxz + dyz)/2 − dz² is −0.04, with z along the axis of Vzz. These counts move charge from anions to cations, so they compare only between sites with like neighbours, and to about 0.03 electron. A positive imbalance makes Vzz more positive, but uneven p orbitals, which aren't counted, often outweigh it.", "The isomer shift is against Ir metal, from the density at the nucleus by a straight line that is fitted to the measured shifts of 7 sites. So few sites make the known error itself unsure, and five of them are complex ions, which we calculated in salts of our own choice.", "The remaining notes are on the crystal's structure and ground state.", "Spin–orbit coupling takes the ground state's density of states at the Fermi level from 0.52 to 0.38 per eV per atom."]}, "run_times": {"this_property": ["r²SCAN single point with electric field gradients (29 atoms, 6×6×6 k-mesh): 71 s on 4 vCPUs (Intel Xeon).", "r²SCAN single point with electric field gradients on a coarser k-mesh as a check (29 atoms, 5×5×5 k-mesh): 45 s on 4 vCPUs (Intel Xeon).", "r²SCAN single point (29 atoms, 6×6×6 k-mesh): 17 s on 16 vCPUs (AMD EPYC).", "Together these used 12 vCPU-minutes."]}}